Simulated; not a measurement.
{"formula": "Tm3PbC", "space_group": "Pm-3m", "property": "orbital make-up of the electronic states", "method": {"name": "r²SCAN, with Löwdin's projections of the states", "program": "our DFT code", "known_error": "In our tests on 61 crystals, our DFT code and VASP agreed within 0.05 eV on a centre and 1 point on a share nine times in ten, but another choice of orbitals often changes a share by 10 to 60% of itself, and typically moves a centre by 0.1 eV, or by 0.3 for an early metal's d and 0.7 for a metal's p."}, "notes": ["Our DFT code projects the states on free atoms' orbitals, made orthogonal by Löwdin's method, and our own script averages over energy, so counts and shares are approximate.", "A shell's centre is the mean energy of the middle 80% of its filled states, over all its element's atoms, and its marks are the means around their 10% and 90% points. Its count includes its share of the bonds, so a formally empty shell has one too.", "Energies are from the Fermi level, and states are counted down to −17 eV. A shell may have gaps between its marks, so its centre is a mean and needn't be a level. Weight in a distant band can pull a mark far out, and the centre too.", "Densities of states are of both spins, and are converged to about 5%, except beside narrow peaks and in dips. Those at the Fermi level are averaged over about 0.1 eV, so beside a steep edge they take in its tail.", "The rest of the states lies in shells that aren't named, such as most elements' outer s, or in no orbital, as between the atoms. Most metals' empty p shells aren't projected on, so their neighbours' counts and shares take in part of that weight.", "The d shell of Tm is wide enough to take in part of the neighbours' states, so its weight in the filled states and at the Fermi level can be too high.", "These states are calculated without spin–orbit coupling, which would split Pb 6p.", "The remaining notes are on the crystal's structure and ground state.", "Tm is calculated as trivalent, with its 4f electrons held in the core, so their moment and levels are left out. Its PAW file is pslibrary's, regenerated with an added f projector that was set by agreement with VASP.", "The ground state's values with spin–orbit coupling are our DFT code's without it, plus the changes that VASP finds in r²SCAN, since our DFT code can't add it with our PAW files that hold 4f electrons in the core."], "structure": {"cell": {"a": 4.803}, "sites": [["Tm", "3c", 0, 0.5, 0.5], ["Pb", "1a", 0, 0, 0], ["C", "1b", 0.5, 0.5, 0.5]], "relaxed_in": "r²SCAN", "starting_structure": "a calculated one from the Materials Project"}, "values": {"filled_shells": {"Tm 5d": {"electrons_per_atom": 2.0, "centre_eV": null, "lower_mark_eV": null, "upper_mark_eV": -0.5}, "Pb 6s": {"electrons_per_atom": 1.4, "centre_eV": -9.48, "lower_mark_eV": -9.8, "upper_mark_eV": -8.5}, "Pb 6p": {"electrons_per_atom": 3.1, "centre_eV": -2.81, "lower_mark_eV": -4.4, "upper_mark_eV": -2.0}, "C 2p": {"electrons_per_atom": 3.4, "centre_eV": -2.86, "lower_mark_eV": -4.5, "upper_mark_eV": -1.8}}, "states_at_the_fermi_level_per_eV_per_atom": 0.43, "mean_states_per_eV_per_atom_in_ranges_from_the_fermi_level": {"−1.5 to 0 eV": 0.17, "−0.3 to 0 eV": 0.35, "0 to 0.3 eV": 0.49, "0 to 1.5 eV": 0.75}, "shares_at_the_fermi_level_percent": {"Tm 5d": 89, "C 2p": 3, "Pb 6p": 2, "Pb 6s": 1, "the rest": 5}, "states_at_the_fermi_level_per_eV_per_atom_of_its_element": {"Tm 5d": 0.63, "Pb 6s": 0.025, "Pb 6p": 0.049, "C 2p": 0.061}}, "ground_state": {"method": "r²SCAN", "program": "our DFT code", "energy_above_hull_meV_per_atom": 0, "magnetic_order_without_4f_moments": "none"}, "notes_on_the_results": {"notes": ["Part of Tm 5d lies far down, among the s bands, which pull its lower mark down to −8.3 eV, and can pull its centre too, which comes out at −2.93 eV, so neither is given as a value.", "Within 1.5 eV of the Fermi level the density of states, per eV and atom and averaged over about 0.1 eV, is highest (1.97) at the upper end of that range. Within 1.5 eV of the Fermi level it is lowest (0.045) at −1.05 eV."]}, "run_times": {"this_property": ["Our DFT code, r²SCAN single point with density of states (5 atoms, 8×8×8 k-mesh, 14×14×14 k-mesh for the density of states): 13 s on 4 vCPUs (AMD EPYC)."]}}